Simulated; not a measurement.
{"formula": "Bi3FeMo2O12", "space_group": "C2/c", "property": "magnetic order and moments", "units": {"net spin moment": "μB per formula unit", "spin moment of Fe": "μB"}, "notes": ["An atom's calculated moment is the spin within a sphere whose radius is about 0.4 of its shortest bond. That isn't what is measured: in an ionic crystal it leaves out part of the ion's spin, a tenth in one test. So no difference from a measured moment is worked out.", "A ground state's magnetic order is among collinear orders.", "A ground state's net spin moment is of the spins alone.", "A ground state's spin moment of Fe is of the spin within an atomic sphere.", "A hybrid's magnetic order is among a few collinear orders from r²SCAN's search.", "The starting structure is a calculated one from the Materials Project, with 36 atoms in the primitive cell.", "The ground states with a U are in r²SCAN+U (U = 2.5 eV on Fe and 2.7 eV on Mo) and PBE+U (U = 3.5 eV on Fe and 4.38 eV on Mo).", "Each ground state has the lowest of a few collinear magnetic orders, which needn't be the real crystal's.", "A method without structure_from relaxed the crystal itself. Its time sums all of its runs on this crystal, with any search of magnetic orders. A method with structure_from starts from that ground state, whose runs its time leaves out, and so does one with relaxed_again_from, which then relaxes the crystal by its own method. Runs on elements and free atoms, which many crystals share, are mostly left out too. Machines differ, so like runs' times can differ severalfold. K-points are counted before symmetry."], "caution": "Some of these results are doubtful; see the notes after them.", "calculated": {"the local density approximation": [{"method": "LDA", "program": "dft", "qualified_as": {"net spin moment": "in its own antiferromagnetic order"}, "values": {"magnetic order": "antiferromagnetic", "net spin moment": 0.0, "spin moment of Fe": 3.46}, "vCPU_hours": 3.7, "longest_run": "LDA single point with band energies (72 atoms, 48 k-points, bands at 38 k-points, spin-polarised): 2.2 min on 16 vCPUs (AMD EPYC)"}], "GGAs": [{"method": "BLYP", "program": "dft", "qualified_as": {"net spin moment": "in its own antiferromagnetic order"}, "values": {"magnetic order": "antiferromagnetic", "net spin moment": 0.0, "spin moment of Fe": 3.57}, "vCPU_hours": 3.6, "longest_run": "BLYP single point with band energies (72 atoms, 48 k-points, bands at 37 k-points, spin-polarised): 4.2 min on 16 vCPUs (Intel Xeon)"}, {"method": "PBE", "program": "dft", "qualified_as": {"net spin moment": "in its own antiferromagnetic order"}, "values": {"magnetic order": "antiferromagnetic", "net spin moment": 0.0, "spin moment of Fe": 3.58}, "vCPU_hours": 3.4, "longest_run": "PBE relaxation (72 atoms, 48 k-points, spin-polarised, 5 steps): 2.9 min on 16 vCPUs (AMD EPYC)"}, {"method": "PBEsol", "program": "dft", "qualified_as": {"net spin moment": "in its own antiferromagnetic order"}, "values": {"magnetic order": "antiferromagnetic", "net spin moment": 0.0, "spin moment of Fe": 3.53}, "vCPU_hours": 2.7, "longest_run": "PBEsol single point with band energies (72 atoms, 48 k-points, bands at 44 k-points, spin-polarised): 2.5 min on 16 vCPUs (AMD EPYC)"}, {"method": "revPBE", "program": "dft", "qualified_as": {"net spin moment": "in its own antiferromagnetic order"}, "values": {"magnetic order": "antiferromagnetic", "net spin moment": 0.0, "spin moment of Fe": 3.61}, "vCPU_hours": 4.0, "longest_run": "revPBE relaxation (72 atoms, 48 k-points, spin-polarised, 5 steps): 2.8 min on 16 vCPUs (AMD EPYC)"}, {"method": "RPBE", "program": "dft", "qualified_as": {"net spin moment": "in its own antiferromagnetic order"}, "values": {"magnetic order": "antiferromagnetic", "net spin moment": 0.0, "spin moment of Fe": 3.62}, "vCPU_hours": 6.6, "longest_run": "RPBE relaxation (72 atoms, 48 k-points, spin-polarised, 5 steps): 11 min on 16 vCPUs (Intel Xeon)"}], "GGAs with dispersion forces": [{"method": "PBE+D3", "program": "dft", "qualified_as": {"net spin moment": "in its own antiferromagnetic order"}, "caution": "Some of these results are doubtful; see the notes after them.", "values": {"magnetic order": "antiferromagnetic", "net spin moment": 0.0, "spin moment of Fe": 3.57}, "vCPU_hours": 2.7, "longest_run": "PBE+D3 single point with band energies (72 atoms, 48 k-points, bands at 36 k-points, spin-polarised): 2.6 min on 16 vCPUs (AMD EPYC)"}, {"method": "revPBE+D3", "program": "dft", "qualified_as": {"net spin moment": "in its own antiferromagnetic order"}, "caution": "Some of these results are doubtful; see the notes after them.", "values": {"magnetic order": "antiferromagnetic", "net spin moment": 0.0, "spin moment of Fe": 3.59}, "vCPU_hours": 4.1, "longest_run": "revPBE+D3 single point with band energies (72 atoms, 48 k-points, bands at 45 k-points, spin-polarised): 8.1 min on 16 vCPUs (Intel Xeon)"}], "meta-GGAs": [{"method": "r²SCAN", "program": "dft", "qualified_as": {"net spin moment": "in its own antiferromagnetic order"}, "values": {"magnetic order": "antiferromagnetic", "net spin moment": 0.0, "spin moment of Fe": 3.74}, "vCPU_hours": 4.1, "H100_GPU_hours": 0.0056, "longest_run": "r²SCAN single point with band energies (72 atoms, 48 k-points, bands at 45 k-points, spin-polarised): 7.8 min on 16 vCPUs (Intel Xeon)"}, {"method": "r²SCAN+D3", "program": "dft", "qualified_as": {"net spin moment": "in its own antiferromagnetic order"}, "caution": "Some of these results are doubtful; see the notes after them.", "values": {"magnetic order": "antiferromagnetic", "net spin moment": 0.0, "spin moment of Fe": 3.74}, "vCPU_hours": 3.7, "longest_run": "r²SCAN+D3 single point with band energies (72 atoms, 48 k-points, bands at 45 k-points, spin-polarised): 3.1 min on 16 vCPUs (AMD EPYC)"}, {"method": "r²SCAN+D4", "program": "dft", "qualified_as": {"net spin moment": "in its own antiferromagnetic order"}, "values": {"magnetic order": "antiferromagnetic", "net spin moment": 0.0, "spin moment of Fe": 3.74}, "vCPU_hours": 3.5, "longest_run": "r²SCAN+D4 single point with band energies (72 atoms, 48 k-points, bands at 45 k-points, spin-polarised): 2.5 min on 16 vCPUs (AMD EPYC)"}, {"method": "r²SCAN+rVV10", "program": "dft", "qualified_as": {"net spin moment": "in its own antiferromagnetic order"}, "values": {"magnetic order": "antiferromagnetic", "net spin moment": 0.0, "spin moment of Fe": 3.74}, "vCPU_hours": 4.1, "longest_run": "r²SCAN+rVV10 single point with band energies (72 atoms, 48 k-points, bands at 45 k-points, spin-polarised): 4.9 min on 16 vCPUs (AMD EPYC)"}], "functionals with a Hubbard U": [{"method": "PBE+U", "program": "dft", "qualified_as": {"net spin moment": "in its own antiferromagnetic order"}, "values": {"magnetic order": "antiferromagnetic", "net spin moment": 0.0, "spin moment of Fe": 3.76}, "vCPU_hours": 4.2, "longest_run": "PBE+U single point with band energies (72 atoms, 48 k-points, bands at 36 k-points, spin-polarised): 2.8 min on 16 vCPUs (AMD EPYC)"}, {"method": "r²SCAN+U", "program": "dft", "qualified_as": {"net spin moment": "in its own antiferromagnetic order"}, "values": {"magnetic order": "antiferromagnetic", "net spin moment": 0.0, "spin moment of Fe": 3.85}, "vCPU_hours": 3.9, "H100_GPU_hours": 0.0018, "longest_run": "r²SCAN+U single point with band energies (72 atoms, 48 k-points, bands at 37 k-points, spin-polarised): 3.1 min on 16 vCPUs (AMD EPYC)"}], "hybrid functionals": [{"method": "B3LYP", "program": "dft", "qualified_as": {"magnetic order": "undecided", "net spin moment": "in its own antiferromagnetic order"}, "values": {"magnetic order": "antiferromagnetic", "net spin moment": 0.0, "spin moment of Fe": 3.82}, "vCPU_hours": 15, "H100_GPU_hours": 0.0033, "longest_run": "B3LYP single point (72 atoms, 2 k-points, spin-polarised): 10 min on 32 vCPUs (Intel Xeon)"}, {"method": "HSE06", "program": "dft", "qualified_as": {"magnetic order": "undecided", "net spin moment": "in its own antiferromagnetic order"}, "values": {"magnetic order": "antiferromagnetic", "net spin moment": 0.0, "spin moment of Fe": 3.88}, "vCPU_hours": 15, "H100_GPU_hours": 0.0033, "longest_run": "HSE06 single point (72 atoms, 2 k-points, spin-polarised): 8.8 min on 32 vCPUs (AMD EPYC)"}, {"method": "HSE06+D3", "program": "dft", "qualified_as": {"magnetic order": "undecided", "net spin moment": "in its own antiferromagnetic order"}, "caution": "Some of these results are doubtful; see the notes after them.", "values": {"magnetic order": "antiferromagnetic", "net spin moment": 0.0, "spin moment of Fe": 3.87}, "vCPU_hours": 14, "longest_run": "HSE06+D3 single point (72 atoms, 2 k-points, spin-polarised): 8.5 min on 32 vCPUs (Intel Xeon)"}, {"method": "HSEsol", "program": "dft", "qualified_as": {"magnetic order": "undecided", "net spin moment": "in its own antiferromagnetic order"}, "values": {"magnetic order": "antiferromagnetic", "net spin moment": 0.0, "spin moment of Fe": 3.85}, "vCPU_hours": 129, "H100_GPU_hours": 0.0033, "longest_run": "HSEsol relaxation (72 atoms, 2 k-points, spin-polarised, 8 steps): 1.7 h on 32 vCPUs (Intel Xeon)"}, {"method": "PBE0", "program": "dft", "qualified_as": {"magnetic order": "undecided", "net spin moment": "in its own antiferromagnetic order"}, "values": {"magnetic order": "antiferromagnetic", "net spin moment": 0.0, "spin moment of Fe": 3.88}, "vCPU_hours": 16, "H100_GPU_hours": 0.0033, "longest_run": "PBE0 single point (72 atoms, 2 k-points, spin-polarised): 6.3 min on 32 vCPUs (AMD EPYC)"}, {"method": "r²SCAN0", "program": "dft", "qualified_as": {"magnetic order": "undecided", "net spin moment": "in its own antiferromagnetic order"}, "values": {"magnetic order": "antiferromagnetic", "net spin moment": 0.0, "spin moment of Fe": 3.96}, "vCPU_hours": 16, "H100_GPU_hours": 0.0033, "longest_run": "r²SCAN0 single point (72 atoms, 2 k-points, spin-polarised): 7.8 min on 32 vCPUs (AMD EPYC)"}, {"method": "r²SCANh", "program": "dft", "qualified_as": {"magnetic order": "undecided", "net spin moment": "in its own antiferromagnetic order"}, "values": {"magnetic order": "antiferromagnetic", "net spin moment": 0.0, "spin moment of Fe": 3.84}, "vCPU_hours": 12, "H100_GPU_hours": 0.0033, "longest_run": "r²SCANh single point (36 atoms, 12 k-points, spin-polarised): 6.4 min on 16 vCPUs (AMD EPYC)"}]}, "notes_on_the_results": {"notes_on_several_methods": [{"methods": ["PBE+D3", "revPBE+D3", "r²SCAN+D3", "HSE06+D3"], "note": "D3's coefficients change steeply with this crystal's size, which may have given it a false cell, energy, modulus or magnetic order."}]}}